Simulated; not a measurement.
{"formula": "Ti2WO6", "space_group": "C2/m", "property": "infrared spectrum", "method": {"name": "r²SCAN+U (U = 1.4 eV on Ti and 3 eV on W), from the harmonic vibrations at Γ and the Born charges, with those charges from Berry phases, and with the electronic permittivity in HSE06", "program": "dft", "known_error": "In our tests of r²SCAN on 200 measured infrared and Raman lines of 41 crystals, half of the frequencies were within 1.6% and nine in ten within 7%, soft ones worst, but no intensity was compared with a measurement; none of those tests was on a magnet."}, "notes": ["In our tests HSE06's electronic permittivity was 5% below the measured one in MnO, and 7 to 25% below PBEsol+U's in four oxides.", "By symmetry, the optical modes are 6Ag + 6Bg, seen in Raman spectra alone; and 5Au + 7Bu, seen in infrared spectra alone.", "Only a few kinds of bond are examined in naming a mode's motion, so it may also stretch others.", "The magnetic order has less symmetry than the atoms, and the modes are averaged over its domains, so any splitting that it causes is left out.", "The lines are at their harmonic, transverse frequencies. Stability away from Γ wasn't calculated. Intensities are areas, averaged over directions and for a mole of the formula as it's written. A relative one has the largest as 100, and is null where symmetry forbids the line. Brackets give the direction of the field that is absorbed. Only the main shares of the kinetic energy are given.", "The values leave out spin–orbit coupling.", "The remaining notes are on the crystal's structure and ground state.", "The gap in r²SCAN+U may be too narrow, but a U on Mo or W can also open a gap in a crystal that is really a metal.", "The magnetic orders were compared without spin–orbit coupling, which is strong on W, and can change which is lowest.", "r²SCAN+U can choose the wrong magnetic order, or give one to a crystal that really has none.", "With a U, an order of the d orbitals can distort a crystal far more than it really does."], "caution": "Some of these results are doubtful; see the notes after them.", "values": {"infrared_active_lines": 12, "strongest_line_cm-1": 195, "its_intensity_km_per_mol": 5246, "total_intensity_km_per_mol": 16432, "highest_polar_longitudinal_frequency_cm-1": 709, "lines": [{"frequency_cm-1": 58, "symmetry": "Bg", "relative_intensity": null, "raman_active": true, "kinetic_energy": "Ti 99%"}, {"frequency_cm-1": 195, "symmetry": "Au (∥ b)", "relative_intensity": 100, "raman_active": false, "kinetic_energy": "O 71%, Ti 23%", "motion": "stretches Ti–O"}, {"frequency_cm-1": 209, "symmetry": "Bu (⊥ b)", "relative_intensity": 84, "raman_active": false, "kinetic_energy": "O 53%, Ti 45%", "motion": "stretches Ti–O"}, {"frequency_cm-1": 222, "symmetry": "Bu (⊥ b)", "relative_intensity": 9, "raman_active": false, "kinetic_energy": "O 48%, W 42%"}, {"frequency_cm-1": 249, "symmetry": "Au (∥ b)", "relative_intensity": 2, "raman_active": false, "kinetic_energy": "Ti 50%, W 45%"}, {"frequency_cm-1": 250, "symmetry": "Bu (⊥ b)", "relative_intensity": 4, "raman_active": false, "kinetic_energy": "W 51%, O 25%, Ti 24%"}, {"frequency_cm-1": 290, "symmetry": "Bg", "relative_intensity": null, "raman_active": true, "kinetic_energy": "O 96%"}, {"frequency_cm-1": 309, "symmetry": "Ag", "relative_intensity": null, "raman_active": true, "kinetic_energy": "O 94%"}, {"frequency_cm-1": 342, "symmetry": "Bg", "relative_intensity": null, "raman_active": true, "kinetic_energy": "Ti 52%, O 48%"}, {"frequency_cm-1": 376, "symmetry": "Bu (⊥ b)", "relative_intensity": 3, "raman_active": false, "kinetic_energy": "O 71%, Ti 23%"}, {"frequency_cm-1": 381, "symmetry": "Bg", "relative_intensity": null, "raman_active": true, "kinetic_energy": "O 99%", "motion": "stretches Ti–O"}, {"frequency_cm-1": 415, "symmetry": "Au (∥ b)", "relative_intensity": 10, "raman_active": false, "kinetic_energy": "O 100%"}, {"frequency_cm-1": 418, "symmetry": "Bu (⊥ b)", "relative_intensity": 25, "raman_active": false, "kinetic_energy": "O 90%"}, {"frequency_cm-1": 426, "symmetry": "Ag", "relative_intensity": null, "raman_active": true, "kinetic_energy": "O 100%"}, {"frequency_cm-1": 438, "symmetry": "Bg", "relative_intensity": null, "raman_active": true, "kinetic_energy": "O 57%, Ti 43%", "motion": "stretches Ti–O"}, {"frequency_cm-1": 441, "symmetry": "Ag", "relative_intensity": null, "raman_active": true, "kinetic_energy": "Ti 90%"}, {"frequency_cm-1": 448, "symmetry": "Bu (⊥ b)", "relative_intensity": 46, "raman_active": false, "kinetic_energy": "O 71%, Ti 28%", "motion": "stretches Ti–O"}, {"frequency_cm-1": 460, "symmetry": "Ag", "relative_intensity": null, "raman_active": true, "kinetic_energy": "O 100%"}, {"frequency_cm-1": 502, "symmetry": "Au (∥ b)", "relative_intensity": 13, "raman_active": false, "kinetic_energy": "O 99%", "motion": "stretches W–O and Ti–O"}, {"frequency_cm-1": 529, "symmetry": "Bu (⊥ b)", "relative_intensity": 16, "raman_active": false, "kinetic_energy": "O 90%", "motion": "stretches Ti–O and W–O"}, {"frequency_cm-1": 562, "symmetry": "Bg", "relative_intensity": null, "raman_active": true, "kinetic_energy": "O 99%", "motion": "stretches W–O and Ti–O"}, {"frequency_cm-1": 605, "symmetry": "Ag", "relative_intensity": null, "raman_active": true, "kinetic_energy": "O 97%", "motion": "stretches Ti–O and W–O"}, {"frequency_cm-1": 620, "symmetry": "Au (∥ b)", "relative_intensity": 0, "raman_active": false, "kinetic_energy": "O 100%", "motion": "stretches Ti–O"}, {"frequency_cm-1": 721, "symmetry": "Ag", "relative_intensity": null, "raman_active": true, "kinetic_energy": "O 100%", "motion": "stretches W–O and Ti–O"}]}, "structure": {"cell": {"a": 5.029, "b": 8.639, "c": 4.423, "beta": 90.74}, "sites": [["Ti", "4g", 0, 0.3354, 0], ["W", "2c", 0, 0, 0.5], ["O", "4i", 0.3442, 0, 0.2352], ["O", "8j", 0.166, 0.1675, 0.7626]], "relaxed_in": "r²SCAN+U (U = 1.4 eV on Ti and 3 eV on W)", "starting_structure": "a calculated one from the Alexandria database"}, "ground_state": {"method": "r²SCAN+U", "program": "dft", "energy_above_hull_meV_per_atom": 56, "magnetic_order": "ferromagnetic"}, "notes_on_the_results": {"notes": ["The second strongest line, at 209 cm⁻¹, is 84% as strong as the strongest, so a small error could make them change places.", "The Born charges, as means over directions and each element's atoms, are 6.03 for Ti, 5.50 for W and −2.92 for O. A line's dipole needn't follow from the mean Born charges, since their principal values run from 4.26 to 6.99 for Ti, from 4.30 to 6.32 for W and from −4.47 to −1.12 for O.", "The remaining notes are on the crystal's structure and ground state.", "The crystal's structure is within 0.1 Å of space group P-31m.", "The crystal's relaxation began in space group P-31m with 9 atoms in the primitive cell, and didn't keep that symmetry.", "The gap depends on the magnetic order: on the k-points of the final runs in r²SCAN+U, an order with opposed spins at +1.7 meV per W has a gap about 0.5 eV wider than the given order's."]}, "run_times": {"this_property": ["r²SCAN+U finite-difference Γ-point phonons with their ground state (9 atoms, 448 k-points, spin-polarised): 15 min on 16 vCPUs (AMD EPYC).", "r²SCAN+U single point with Berry-phase polarisation, 28 runs (9 atoms, 576 k-points, spin-polarised): 63 s to 1.9 min each on 16 vCPUs (AMD EPYC), summing to 39 min.", "HSE06 single point (9 atoms, 120 k-points, spin-polarised): 8.7 min on 16 vCPUs (AMD EPYC).", "HSE06 DFPT permittivity and Born charges with their ground state (9 atoms, 120 k-points, 10×10×10 k-mesh for the field's response in a reduced basis, 14×14×14 k-mesh for the sum of the electric susceptibility, 3×3×3 k-mesh for the exact exchange in that response, spin-polarised): 78 min on 32 vCPUs (Intel Xeon).", "Together these used 59 vCPU-hours."]}}